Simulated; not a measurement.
{"formula": "MgZn3O4", "space_group": "Cm", "property": "point defect", "of": {"defect": "Mg on Zn's site", "site": ["Zn", "2a", 0.2474, 0, 0.9094]}, "method": {"name": "r²SCAN supercell at one k-point, searched from several starting structures in PBEsol, corrected for its size, and set against HSE06's band edges", "program": "VASP 6.6.1, with our DFT code for the band edges and the permittivity, and pydefect 0.10.1 for the correction", "known_error": "This sort of defect wasn't checked systematically, but donors' levels deeper than 0.1 eV were 0.4 eV from measured ones on average, and anion vacancies' 0.6 eV; formation energies were 0.5 eV off for Schottky and Frenkel pairs, nearly all in halides, and a like calculation of neutral oxygen vacancies was 0.8 eV off."}, "notes": ["O₂ is taken as no richer than at 1000 K and 1 bar, and all else is at 0 K.", "An electron that might trap itself beside it wasn't sought. Only the nearest neighbours are listed, so longer bonds may be left out. HSE06 often makes so wide a gap too narrow, by a few tenths of an eV or, in the widest, by over 2 eV, so levels may lie further from one edge or both than is given, and one just inside the true gap may be missed. The edges' error also passes into the formation energies of charged states, and of those with a shallow or localised carrier.", "The remaining notes are on the crystal's structure and ground state.", "The gap of an oxide of Zn, Cd, In or tetravalent Sn in r²SCAN is often half the real one."], "caution": "Some of these results are doubtful; see the notes after them.", "values": {"host_band_gap_eV": 3.08, "stable_charges": [0], "transition_levels": [], "formation_energy_with_fermi_level_at_valence_band_top_eV": {"0": 0.11}, "formation_energy_with_fermi_level_in_mid_gap_eV": 0.11, "growth_for_these_energies": {"favours_the_defect": "most", "chemical_potentials_from_elements_at_0_K_eV": {"Mg": -4.85, "Zn": -2.17}, "in_equilibrium_with": ["the phases into which the crystal would decompose, in its place", "solid MgO from the Materials Project"]}}, "structure": {"cell": {"a": 11.784, "b": 3.25, "c": 5.609, "beta": 118.43}, "sites": [["Mg", "2a", 0, 0, 0], ["Zn", "2a", 0.2474, 0, 0.9094], ["Zn", "2a", 0.4985, 0, 0.495], ["Zn", "2a", 0.7481, 0, 0.4147], ["O", "2a", 0.0565, 0, 0.7219], ["O", "2a", 0.3064, 0, 0.3042], ["O", "2a", 0.5571, 0, 0.2204], ["O", "2a", 0.8096, 0, 0.8084]], "relaxed_in": "r²SCAN", "starting_structure": "a calculated one from the Materials Project"}, "ground_state": {"method": "r²SCAN", "program": "our DFT code", "energy_above_hull_meV_per_atom": 25, "magnetic_order": "none"}, "notes_on_the_results": {"notes": ["Charges from +2 to −2 were calculated, in a supercell of 72 atoms whose images lie 9.8 Å apart. There, at one mean-value k-point, away from Γ, VASP relaxed 17 defect structures with PBEsol, and then, with r²SCAN, the best at each charge that the defect held. A relaxation stops, often at its first step in the second functional, once it is predicted to gain under 4 meV more in the first or 8 meV in the second, and that gain is counted. One that runs out of steps may have up to 50 meV left. The size correction (after Kumagai and Oba) uses a static permittivity of 7.6 to 8.6 by axis. Of three sites it is on the one that is lowest at a charge of 0, by 0.00 and 0.01 eV in PBEsol. Its other charges were started only there, and on another site its levels may differ.", "Aligned by the mean electrostatic potential, HSE06's valence-band top lies 0.92 eV below r²SCAN's, and its conduction-band bottom 0.34 eV above r²SCAN's, whose gap is 1.81 eV with the supercell's settings. Unless it is said below, a deep level stays put while those edges move, so its depth changes by that edge's shift.", "The defect is neutral at every Fermi level, with no level in the gap.", "At a charge of 0, it has 4 O at 1.97 Å, where Zn had 4 O at 1.98 Å.", "These energies put the crystal 25 meV per atom above its competing phases of other formulas, which is within the functional's error, so it is taken as level with them, which narrows the chemical potentials' range or fixes them.", "With the Fermi level at the valence-band top, the formation energy is 2.08 eV at a charge of +2. By these runs that charge is never stable, and in a larger cell the defect may not keep it."]}, "run_times": {"this_property": ["Our DFT code, r²SCAN single point (8 atoms, 96 k-points): 5 s on 4 vCPUs (AMD EPYC 9R45).", "Our DFT code, HSE06 single point with band energies (8 atoms, 108 k-points, bands at 1 k-point): 26 s on 16 vCPUs (AMD EPYC).", "Our DFT code, r²SCAN single point with band energies (8 atoms, 225 k-points, bands at 4 k-points): 7 s on 4 vCPUs (Intel Xeon 6975P-C).", "Our DFT code, r²SCAN DFPT Γ-point phonons, permittivity and Born charges with their ground state (8 atoms, 160 k-points, further k-points of its own for the field's response): 1.8 min on 4 vCPUs (AMD EPYC 9R45).", "pydefect, finite-size charge corrections, 15 runs: 2 to 4 s each on 4 vCPUs (AMD EPYC), summing to 37 s.", "Its runs, timed or not, include those on the perfect crystal, and any on an element, but not those behind its hull of competing phases."]}}